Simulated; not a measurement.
{"series": "Ir(hfac)(CO)2* + O* → Ir(CF3C(O)CC(CF3)O)(CO)2* + OH* (hfac is hexafluoroacetylacetonate, C5HO2F6) on Ir(211)", "what_changes": "the layer that covers the face", "about": "These values are gathered from the members' own records, and the series may have further members that aren't given here. A pair of members is compared in the methods that have both. The methods disagree on it if two put it in opposite orders, each by more than any stated margin, and it's otherwise too close to tell if one is within that margin. Signs are counted likewise. A percentage is null where the mean size is within the margin. Agreement between methods doesn't show that they're right.", "quantities": [{"quantity": "the top above the reactants, in eV", "methods_and_checks": ["Plane-wave PAW DFT. rev-vdW-DF2 made the structures and vibrations, from starts that learned potentials proposed, and r²SCAN+rVV10, optB88-vdW and RPBE are single points on those structures. optB88-vdW is close kin to rev-vdW-DF2, so their agreement shows little. RPBE has no dispersion, so it binds large fragments too weakly, to the slab and to each other. A star marks what is adsorbed. Energies are electronic, with no zero-point energy unless they say so. PET-MAD ran with D3 dispersion. A covered cell keeps its whole layer, and no barrier to getting through that is counted. Against 15 barriers of small molecules on Ru, Rh, Ir and NiAl, derived from measurements (three are those of functionals that match molecular beams, one of them RPBE), the mean absolute error was 0.41 eV (46% of the mean size) in rev-vdW-DF2, 0.50 (55%) in r²SCAN+rVV10, 0.35 (39%) in optB88-vdW and 0.16 (18%) in RPBE. On average rev-vdW-DF2 put the 7 from the gas 0.56 eV (77%) too low, the 5 splittings on the surface 0.29 eV (31%) too low and the 3 recombinations 0.28 eV (22%) too high. In rev-vdW-DF2, 29 differences between them of over 0.2 eV (0.87 on average) were 58% off, and 86% had the right sign. So rev-vdW-DF2 missed our pass mark (0.2 eV and 25%, with differences under 50% off and 85% right in sign). RPBE met it. Trends between faces are barely tested. No measured case had a halogen, a precursor or a large ligand, or was on Mo or a silicide. That check is of clean faces. Among spectators only two values were checked, water's binding among O on Ru and CO's barrier to burning among O on Rh (with 0.44 of a layer, against the measured 0.5), and the mean absolute error was 0.18 eV (20% of the mean size) in rev-vdW-DF2, 0.33 (37%) in r²SCAN+rVV10, 0.18 (21%) in optB88-vdW and 0.27 (30%) in RPBE. These are too few for a pass."], "members": [{"member": "none", "rev-vdW-DF2": 2.21, "r²SCAN+rVV10": 2.29, "optB88-vdW": 2.23, "RPBE": 2.06}, {"member": "O*, 10 in the cell, or 5.5 a nm²", "note": "Its own record lists doubts. ", "rev-vdW-DF2": 0.92, "r²SCAN+rVV10": 1.14, "optB88-vdW": 0.87, "RPBE": 0.75}], "agreement": {"margin": 0.05, "all methods but RPBE": {"on_each_member's_sign": {"agree": 2, "disagree": 0}, "on_each_pair's_order": {"agree": 1, "disagree": 0}}, "all methods": {"on_each_member's_sign": {"agree": 2, "disagree": 0}, "on_each_pair's_order": {"agree": 1, "disagree": 0}}, "r²SCAN+rVV10 against rev-vdW-DF2": {"on_each_member's_sign": {"agree": 2, "disagree": 0}, "on_each_pair's_order": {"agree": 1, "disagree": 0}, "mean_difference": 0.15, "mean_absolute_difference_as_percent_of_the_mean_size": 9.6, "mean_absolute_difference_in_changes_between_members_as_percent_of_their_mean_size": 10.9}, "optB88-vdW against rev-vdW-DF2": {"on_each_member's_sign": {"agree": 2, "disagree": 0}, "on_each_pair's_order": {"agree": 1, "disagree": 0}, "mean_difference": -0.015, "mean_absolute_difference_as_percent_of_the_mean_size": 2.2, "mean_absolute_difference_in_changes_between_members_as_percent_of_their_mean_size": 5.4}, "RPBE against rev-vdW-DF2": {"on_each_member's_sign": {"agree": 2, "disagree": 0}, "on_each_pair's_order": {"agree": 1, "disagree": 0}, "mean_difference": -0.16, "mean_absolute_difference_as_percent_of_the_mean_size": 10.2, "mean_absolute_difference_in_changes_between_members_as_percent_of_their_mean_size": 1.6}}}]}